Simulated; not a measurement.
{"material": "amorphous In₀.₇Ti₀.₃O₁.₆₅ on GaN", "family": "amorphous insulators on GaN and silicon carbide", "design": {"channel": "GaN", "host": "In", "guest": "Ti", "share": 0.3, "nitrogen": 0}, "what": "one periodic stack of amorphous In₀.₇Ti₀.₃O₁.₆₅ and GaN(0001), with two interfaces", "formula": "Ga120In30Ti13H18N120O80", "method": "Quenched from the melt with the learned potential PET-MAD, and partly relaxed in r²SCAN with the channel's inner planes held. The barriers use this stack's line-up, HSE06 edges for the channel, and dielectric-dependent PBE0 edges for the vibrating glass. The channel is two mirrored halves, whose backs are capped with hydrogen and face each other across a gap.", "check_against_measurements": {"summary": "Barriers for holes were compared with 18 photoemission values from three groups, mostly of simple oxides on GaN. A change of insulator within one group's values was 0.63 eV off, against 1.03 eV for predicting no change, but among the metal oxides alone it was hardly better than predicting no change. Barriers for electrons failed the same check (1.6 eV off, no better than no change), and oxynitrides, the interface's own dipole and the other properties are unchecked.", "properties": {"barrier for holes": {"bar": "missed, with an error in a change of 0.63 eV, where 0.5 was allowed and predicting no change gives 1.03", "least_change_taken_as_resolved": "0.65 eV"}}, "failed": {"barrier for electrons": "an error in a change of 1.63 eV, against a bar of 0.50 and 1.60 for predicting no change"}}, "known_limit": "Against 12 measured cases on GaN and SiC, ten of this method's conduction edges were within about 0.8 eV, as often high as low. MgO's was about 3 eV too low, and that of an oxide of Al and Ti 1.5 eV too high. So a change in the barrier for electrons between insulators was no better than predicting none.", "caveats": ["By our own rule, a cell is partly crystallised if its cations' strongest Bragg peak is over half a perfect crystal's. Glassy ones have 0.15 to 0.4 of it, and some lie between.", "The hybrid's gaps of these glasses can miss those of real films by about 2 eV either way. Silica's is 9.9 eV against a measured 8.9 (Afanas'ev and Stesmans, 2000), and MgO's barriers on GaN are 2.3 eV for holes and 0.1 for electrons, against a measured 1.2 and 2.8 (Supardan and colleagues, 2019)."], "quench_ps": 13.8, "partly_crystallised": false, "strongest_bragg_peak_of_the_cations": 0.319, "barriers_ev": {"electrons": -1.197, "holes": 1.676}, "r2scan_gap_at_one_k_point_ev": 1.334, "largest_force_left_ev_angstrom": 0.072, "structure_from_learned_potential": {"lattice_angstrom": [[9.567, 5.524, 0.0], [-9.567, 5.524, 0.0], [0.0, 0.0, 46.887]], "sites_fractional": [["Ga", 0.0011, 0.5044, 0.5985], ["Ga", 0.1633, 0.8341, 0.5981], ["Ga", 0.9998, 0.0037, 0.5989], ["Ga", 0.1687, 0.3402, 0.5976], ["Ga", 0.331, 0.672, 0.598], ["Ga", 0.3317, 0.1686, 0.5988], ["Ga", 0.4991, 0.5048, 0.5991], ["Ga", 0.6616, 0.836, 0.5979], ["Ga", 0.4932, 0.0015, 0.5987], ["Ga", 0.6696, 0.335, 0.5996], ["Ga", 0.8319, 0.6679, 0.5993], ["Ga", 0.8278, 0.1632, 0.5974], ["N", 0.1638, 0.67, 0.5839], ["N", 0.3287, 0.0023, 0.5846], ["N", 0.1669, 0.1697, 0.5851], ["N", 0.3355, 0.5062, 0.584], ["N", 0.4982, 0.8391, 0.5841], ["N", 0.4995, 0.3357, 0.5861], ["N", 0.6659, 0.6694, 0.5852], ["N", 0.8326, 0.9994, 0.5841], ["N", 0.661, 0.1664, 0.5844], ["N", 0.8327, 0.5026, 0.5848], ["N", 0.9979, 0.8358, 0.5849], ["N", 0.9973, 0.334, 0.5851], ["Ga", 0.1662, 0.667, 0.5429], ["Ga", 0.3329, 0.0003, 0.5432], ["Ga", 0.1667, 0.1667, 0.5434], ["Ga", 0.3342, 0.5012, 0.543], ["Ga", 0.4998, 0.8343, 0.5431], ["Ga", 0.5003, 0.3338, 0.5439], ["Ga", 0.6667, 0.6669, 0.5435], ["Ga", 0.8334, 0.9997, 0.543], ["Ga", 0.6655, 0.1666, 0.5432], ["Ga", 0.8332, 0.5003, 0.5435], ["Ga", 0.9995, 0.8335, 0.5435], ["Ga", 0.9996, 0.3335, 0.5434], ["N", 0.0, 0.5, 0.5294], ["N", 0.1667, 0.8333, 0.5294], ["N", 0.0, 0.0, 0.5294], ["N", 0.1667, 0.3333, 0.5294], ["N", 0.3333, 0.6667, 0.5294], ["N", 0.3333, 0.1667, 0.5294], ["N", 0.5, 0.5, 0.5294], ["N", 0.6667, 0.8333, 0.5294], ["N", 0.5, 0.0, 0.5294], ["N", 0.6667, 0.3333, 0.5294], ["N", 0.8333, 0.6667, 0.5294], ["N", 0.8333, 0.1667, 0.5294], ["Ga", 0.0, 0.5, 0.4876], ["Ga", 0.1667, 0.8333, 0.4876], ["Ga", 0.0, 0.0, 0.4876], ["Ga", 0.1667, 0.3333, 0.4876], ["Ga", 0.3333, 0.6667, 0.4876], ["Ga", 0.3333, 0.1667, 0.4876], ["Ga", 0.5, 0.5, 0.4876], ["Ga", 0.6667, 0.8333, 0.4876], ["Ga", 0.5, 0.0, 0.4876], ["Ga", 0.6667, 0.3333, 0.4876], ["Ga", 0.8333, 0.6667, 0.4876], ["Ga", 0.8333, 0.1667, 0.4876], ["N", 0.1667, 0.6667, 0.474], ["N", 0.3333, 1.0, 0.474], ["N", 0.1667, 0.1667, 0.474], ["N", 0.3333, 0.5, 0.474], ["N", 0.5, 0.8333, 0.474], ["N", 0.5, 0.3333, 0.474], ["N", 0.6667, 0.6667, 0.474], ["N", 0.8333, 1.0, 0.474], ["N", 0.6667, 0.1667, 0.474], ["N", 0.8333, 0.5, 0.474], ["N", 0.0, 0.8333, 0.474], ["N", 1.0, 0.3333, 0.474], ["Ga", 0.1667, 0.6667, 0.4322], ["Ga", 0.3333, 1.0, 0.4322], ["Ga", 0.1667, 0.1667, 0.4322], ["Ga", 0.3333, 0.5, 0.4322], ["Ga", 0.5, 0.8333, 0.4322], ["Ga", 0.5, 0.3333, 0.4322], ["Ga", 0.6667, 0.6667, 0.4322], ["Ga", 0.8333, 1.0, 0.4322], ["Ga", 0.6667, 0.1667, 0.4322], ["Ga", 0.8333, 0.5, 0.4322], ["Ga", 0.0, 0.8333, 0.4322], ["Ga", 1.0, 0.3333, 0.4322], ["N", 0.0, 0.5, 0.4186], ["N", 0.1667, 0.8333, 0.4186], ["N", 0.0, 0.0, 0.4186], ["N", 0.1667, 0.3333, 0.4186], ["N", 0.3333, 0.6667, 0.4186], ["N", 0.3333, 0.1667, 0.4186], ["N", 0.5, 0.5, 0.4186], ["N", 0.6667, 0.8333, 0.4186], ["N", 0.5, 0.0, 0.4186], ["N", 0.6667, 0.3333, 0.4186], ["N", 0.8333, 0.6667, 0.4186], ["N", 0.8333, 0.1667, 0.4186], ["Ga", 0.0, 0.5, 0.3768], ["Ga", 0.1667, 0.8333, 0.3768], ["Ga", 0.0, 0.0, 0.3768], ["Ga", 0.1667, 0.3333, 0.3768], ["Ga", 0.3333, 0.6667, 0.3768], ["Ga", 0.3333, 0.1667, 0.3768], ["Ga", 0.5, 0.5, 0.3768], ["Ga", 0.6667, 0.8333, 0.3768], ["Ga", 0.5, 0.0, 0.3768], ["Ga", 0.6667, 0.3333, 0.3768], ["Ga", 0.8333, 0.6667, 0.3768], ["Ga", 0.8333, 0.1667, 0.3768], ["N", 0.1667, 0.6667, 0.3632], ["N", 0.3333, 1.0, 0.3632], ["N", 0.1667, 0.1667, 0.3632], ["N", 0.3333, 0.5, 0.3632], ["N", 0.5, 0.8333, 0.3632], ["N", 0.5, 0.3333, 0.3632], ["N", 0.6667, 0.6667, 0.3632], ["N", 0.8333, 1.0, 0.3632], ["N", 0.6667, 0.1667, 0.3632], ["N", 0.8333, 0.5, 0.3632], ["N", 0.0, 0.8333, 0.3632], ["N", 1.0, 0.3333, 0.3632], ["H", 0.3333, 1.0, 0.3414], ["H", 0.1667, 0.1667, 0.3414], ["H", 0.3333, 0.5, 0.3414], ["H", 0.5, 0.8333, 0.3414], ["H", 0.6667, 0.6667, 0.3414], ["H", 0.6667, 0.1667, 0.3414], ["H", 0.8333, 0.5, 0.3414], ["H", 0.0, 0.8333, 0.3414], ["H", 1.0, 0.3333, 0.3414], ["Ga", 0.0037, 0.4966, 0.9999], ["Ga", 0.1689, 0.8279, 0.9998], ["Ga", 0.0031, 0.9968, 0.0009], ["Ga", 0.1734, 0.3312, 1.0], ["Ga", 0.3366, 0.6635, 0.9981], ["Ga", 0.3369, 0.164, 0.0012], ["Ga", 0.5072, 0.4979, 0.0008], ["Ga", 0.6703, 0.8282, 0.0004], ["Ga", 0.5027, 0.997, 0.9997], ["Ga", 0.6727, 0.3294, 0.0005], ["Ga", 0.8364, 0.6611, 0.9987], ["Ga", 0.8354, 0.1609, 0.0011], ["N", 0.1706, 0.6624, 0.0135], ["N", 0.3346, 0.9953, 0.014], ["N", 0.1698, 0.1643, 0.0142], ["N", 0.3395, 0.4992, 0.0133], ["N", 0.5026, 0.8292, 0.0129], ["N", 0.5055, 0.3307, 0.0141], ["N", 0.6721, 0.6629, 0.0144], ["N", 0.8355, 0.9948, 0.0143], ["N", 0.6692, 0.1622, 0.0143], ["N", 0.838, 0.4971, 0.0138], ["N", 0.0019, 0.828, 0.0132], ["N", 0.0044, 0.3299, 0.0135], ["Ga", 0.1675, 0.6662, 0.0549], ["Ga", 0.3335, 0.9992, 0.0552], ["Ga", 0.1671, 0.1667, 0.0554], ["Ga", 0.3342, 0.5004, 0.0549], ["Ga", 0.5, 0.8325, 0.0547], ["Ga", 0.5009, 0.3333, 0.0554], ["Ga", 0.6677, 0.6662, 0.0553], ["Ga", 0.8334, 0.9993, 0.0555], ["Ga", 0.6667, 0.1661, 0.0554], ["Ga", 0.834, 0.5001, 0.0551], ["Ga", 0.9999, 0.8321, 0.0549], ["Ga", 0.0008, 0.3334, 0.055], ["N", 0.0, 0.5, 0.069], ["N", 0.1667, 0.8333, 0.069], ["N", 0.0, 0.0, 0.069], ["N", 0.1667, 0.3333, 0.069], ["N", 0.3333, 0.6667, 0.069], ["N", 0.3333, 0.1667, 0.069], ["N", 0.5, 0.5, 0.069], ["N", 0.6667, 0.8333, 0.069], ["N", 0.5, 0.0, 0.069], ["N", 0.6667, 0.3333, 0.069], ["N", 0.8333, 0.6667, 0.069], ["N", 0.8333, 0.1667, 0.069], ["Ga", 0.0, 0.5, 0.1108], ["Ga", 0.1667, 0.8333, 0.1108], ["Ga", 0.0, 0.0, 0.1108], ["Ga", 0.1667, 0.3333, 0.1108], ["Ga", 0.3333, 0.6667, 0.1108], ["Ga", 0.3333, 0.1667, 0.1108], ["Ga", 0.5, 0.5, 0.1108], ["Ga", 0.6667, 0.8333, 0.1108], ["Ga", 0.5, 0.0, 0.1108], ["Ga", 0.6667, 0.3333, 0.1108], ["Ga", 0.8333, 0.6667, 0.1108], ["Ga", 0.8333, 0.1667, 0.1108], ["N", 0.1667, 0.6667, 0.1244], ["N", 0.3333, 1.0, 0.1244], ["N", 0.1667, 0.1667, 0.1244], ["N", 0.3333, 0.5, 0.1244], ["N", 0.5, 0.8333, 0.1244], ["N", 0.5, 0.3333, 0.1244], ["N", 0.6667, 0.6667, 0.1244], ["N", 0.8333, 1.0, 0.1244], ["N", 0.6667, 0.1667, 0.1244], ["N", 0.8333, 0.5, 0.1244], ["N", 0.0, 0.8333, 0.1244], ["N", 1.0, 0.3333, 0.1244], ["Ga", 0.1667, 0.6667, 0.1662], ["Ga", 0.3333, 1.0, 0.1662], ["Ga", 0.1667, 0.1667, 0.1662], ["Ga", 0.3333, 0.5, 0.1662], ["Ga", 0.5, 0.8333, 0.1662], ["Ga", 0.5, 0.3333, 0.1662], ["Ga", 0.6667, 0.6667, 0.1662], ["Ga", 0.8333, 1.0, 0.1662], ["Ga", 0.6667, 0.1667, 0.1662], ["Ga", 0.8333, 0.5, 0.1662], ["Ga", 0.0, 0.8333, 0.1662], ["Ga", 1.0, 0.3333, 0.1662], ["N", 0.0, 0.5, 0.1798], ["N", 0.1667, 0.8333, 0.1798], ["N", 0.0, 0.0, 0.1798], ["N", 0.1667, 0.3333, 0.1798], ["N", 0.3333, 0.6667, 0.1798], ["N", 0.3333, 0.1667, 0.1798], ["N", 0.5, 0.5, 0.1798], ["N", 0.6667, 0.8333, 0.1798], ["N", 0.5, 0.0, 0.1798], ["N", 0.6667, 0.3333, 0.1798], ["N", 0.8333, 0.6667, 0.1798], ["N", 0.8333, 0.1667, 0.1798], ["Ga", 0.0, 0.5, 0.2216], ["Ga", 0.1667, 0.8333, 0.2216], ["Ga", 0.0, 0.0, 0.2216], ["Ga", 0.1667, 0.3333, 0.2216], ["Ga", 0.3333, 0.6667, 0.2216], ["Ga", 0.3333, 0.1667, 0.2216], ["Ga", 0.5, 0.5, 0.2216], ["Ga", 0.6667, 0.8333, 0.2216], ["Ga", 0.5, 0.0, 0.2216], ["Ga", 0.6667, 0.3333, 0.2216], ["Ga", 0.8333, 0.6667, 0.2216], ["Ga", 0.8333, 0.1667, 0.2216], ["N", 0.1667, 0.6667, 0.2352], ["N", 0.3333, 1.0, 0.2352], ["N", 0.1667, 0.1667, 0.2352], ["N", 0.3333, 0.5, 0.2352], ["N", 0.5, 0.8333, 0.2352], ["N", 0.5, 0.3333, 0.2352], ["N", 0.6667, 0.6667, 0.2352], ["N", 0.8333, 1.0, 0.2352], ["N", 0.6667, 0.1667, 0.2352], ["N", 0.8333, 0.5, 0.2352], ["N", 0.0, 0.8333, 0.2352], ["N", 1.0, 0.3333, 0.2352], ["H", 0.3333, 1.0, 0.257], ["H", 0.1667, 0.1667, 0.257], ["H", 0.3333, 0.5, 0.257], ["H", 0.5, 0.8333, 0.257], ["H", 0.6667, 0.6667, 0.257], ["H", 0.6667, 0.1667, 0.257], ["H", 0.8333, 0.5, 0.257], ["H", 0.0, 0.8333, 0.257], ["H", 1.0, 0.3333, 0.257], ["In", 0.3463, 0.5473, 0.6586], ["O", 0.0053, 0.2424, 0.6808], ["O", 0.8458, 0.328, 0.9177], ["O", 0.4101, 0.0063, 0.6924], ["Ti", 0.2984, 0.9849, 0.6599], ["O", 0.0358, 0.4197, 0.7974], ["O", 0.8033, 0.2007, 0.7459], ["O", 0.4354, 0.5565, 0.7371], ["O", 0.0116, 0.9972, 0.9621], ["O", 0.4978, 0.9469, 0.8472], ["Ti", 0.7066, 0.6922, 0.9381], ["In", 0.823, 0.8497, 0.6577], ["O", 0.2473, 0.334, 0.8603], ["O", 0.6496, 0.4919, 0.7868], ["In", 0.6766, 0.1409, 0.9365], ["O", 0.5024, 0.1419, 0.9116], ["In", 0.006, 0.3101, 0.9397], ["O", 0.1971, 0.3579, 0.6357], ["In", 0.9832, 0.6556, 0.6648], ["O", 0.3147, 0.3806, 0.6875], ["O", 0.4601, 0.9981, 0.6386], ["O", 0.963, 0.0103, 0.7297], ["O", 0.2329, 0.5631, 0.8481], ["In", 0.5851, 0.7634, 0.7189], ["O", 0.3167, 0.2398, 0.7408], ["In", 0.1866, 0.6726, 0.9331], ["O", 0.5101, 0.6888, 0.8113], ["O", 0.0347, 0.083, 0.7867], ["O", 0.7112, 0.7383, 0.7501], ["O", 0.7977, 0.1451, 0.6356], ["In", 0.3118, 0.7957, 0.7157], ["O", 0.2629, 0.9714, 0.7395], ["In", 0.1731, 0.8366, 0.7741], ["O", 0.0335, 0.0356, 0.8621], ["Ti", 0.3969, 0.0125, 0.8224], ["In", 0.0285, 0.462, 0.7525], ["O", 0.9672, 0.3016, 0.861], ["O", 0.1469, 0.7983, 0.6932], ["O", 0.3437, 0.8536, 0.9059], ["In", 0.0082, 0.9525, 0.8229], ["O", 0.1719, 0.0104, 0.9128], ["O", 0.2048, 0.0643, 0.69], ["O", 0.847, 0.8098, 0.7982], ["In", 0.325, 0.9957, 0.9394], ["O", 0.5155, 0.8947, 0.7392], ["O", 0.0028, 0.5111, 0.6375], ["In", 0.3744, 0.4954, 0.8308], ["O", 0.5441, 0.6299, 0.9115], ["O", 0.413, 0.7082, 0.6923], ["O", 0.365, 0.0649, 0.8594], ["In", 0.1453, 0.1913, 0.6627], ["O", 0.0014, 0.0142, 0.6385], ["In", 0.8812, 0.3249, 0.6603], ["O", 0.1882, 0.6756, 0.7515], ["O", 0.3497, 0.1683, 0.9624], ["In", 0.1399, 0.6189, 0.8167], ["O", 0.9184, 0.8003, 0.6911], ["Ti", 0.6238, 0.0587, 0.7583], ["Ti", 0.1435, 0.412, 0.8727], ["In", 0.2584, 0.1885, 0.7836], ["O", 0.5603, 0.0459, 0.7956], ["O", 0.7381, 0.9717, 0.7745], ["O", 0.5025, 0.0022, 0.9607], ["O", 0.1837, 0.3392, 0.9606], ["Ti", 0.3949, 0.1322, 0.7196], ["O", 0.1282, 0.3653, 0.7356], ["In", 0.3567, 0.4959, 0.9366], ["O", 0.0053, 0.4959, 0.9602], ["O", 0.6799, 0.3382, 0.6386], ["O", 0.994, 0.1461, 0.9112], ["O", 0.1633, 0.8474, 0.6381], ["In", 0.7252, 0.3312, 0.7175], ["O", 0.5313, 0.3042, 0.6998], ["In", 0.8719, 0.2604, 0.8193], ["O", 0.3271, 0.6877, 0.6358], ["Ti", 0.0027, 0.9878, 0.9254], ["O", 0.301, 0.8267, 0.8086], ["O", 0.0036, 0.6146, 0.9106], ["O", 0.5021, 0.5077, 0.6392], ["Ti", 0.8786, 0.9335, 0.7655], ["O", 0.3286, 0.648, 0.9584], ["In", 0.5178, 0.3202, 0.9395], ["O", 0.8407, 0.6842, 0.6386], ["In", 0.8487, 0.6379, 0.772], ["O", 0.3485, 0.4027, 0.7922], ["O", 0.1785, 0.8199, 0.9607], ["In", 0.8577, 0.0826, 0.8766], ["O", 0.7233, 0.1717, 0.6904], ["O", 0.8042, 0.0549, 0.8329], ["O", 0.6788, 0.7965, 0.9621], ["In", 0.5219, 0.3507, 0.6579], ["O", 0.8463, 0.4706, 0.7509], ["Ti", 0.6013, 0.3665, 0.8159], ["O", 0.6535, 0.8424, 0.6371], ["O", 0.6618, 0.0317, 0.8955], ["In", 0.5376, 0.5916, 0.7754], ["In", 0.8731, 0.1235, 0.7116], ["O", 0.2104, 0.9993, 0.8064], ["O", 0.4496, 0.2028, 0.8066], ["In", 0.6251, 0.9971, 0.6611], ["Ti", 0.2929, 0.3854, 0.7257], ["O", 0.0111, 0.6857, 0.8021], ["O", 0.519, 0.4954, 0.9609], ["O", 0.3332, 0.161, 0.6406], ["O", 0.7382, 0.3378, 0.8259], ["O", 0.6975, 0.4871, 0.9142], ["Ti", 0.861, 0.4959, 0.9313], ["O", 0.5445, 0.4578, 0.8433], ["O", 0.8214, 0.6351, 0.9592], ["O", 0.3857, 0.3295, 0.9067], ["O", 0.543, 0.1637, 0.7432], ["O", 0.1795, 0.4729, 0.9098], ["In", 0.2481, 0.1513, 0.879], ["In", 0.6143, 0.9035, 0.8151], ["Ti", 0.4765, 0.9943, 0.8851], ["O", 0.9966, 0.8211, 0.7507], ["O", 0.7283, 0.9207, 0.6911], ["O", 0.6855, 0.325, 0.9611], ["Ti", 0.063, 0.9046, 0.7134], ["In", 0.5614, 0.4904, 0.8855], ["O", 0.8369, 0.1514, 0.9622], ["O", 0.8893, 0.4718, 0.6908], ["O", 0.843, 0.8283, 0.9148]]}, "structure_after_r2scan": {"lattice_angstrom": [[9.567, 5.524, 0.0], [-9.567, 5.524, 0.0], [0.0, 0.0, 46.887]], "sites_fractional": [["Ga", 0.0004, 0.5038, 0.5988], ["Ga", 0.162, 0.8329, 0.5987], ["Ga", 0.9984, 0.0032, 0.5988], ["Ga", 0.1671, 0.339, 0.5977], ["Ga", 0.3316, 0.6718, 0.5983], ["Ga", 0.3308, 0.169, 0.5981], ["Ga", 0.4981, 0.5052, 0.5992], ["Ga", 0.6616, 0.8354, 0.597], ["Ga", 0.4942, 0.0021, 0.5971], ["Ga", 0.6687, 0.3348, 0.599], ["Ga", 0.8312, 0.6668, 0.5989], ["Ga", 0.8279, 0.1635, 0.5968], ["N", 0.164, 0.67, 0.5845], ["N", 0.3271, 0.0014, 0.5848], ["N", 0.1656, 0.1692, 0.5851], ["N", 0.3341, 0.5052, 0.5843], ["N", 0.4976, 0.8384, 0.5839], ["N", 0.499, 0.3362, 0.5861], ["N", 0.6653, 0.6684, 0.5851], ["N", 0.8324, 0.9995, 0.5839], ["N", 0.6615, 0.1671, 0.5839], ["N", 0.8326, 0.5022, 0.5848], ["N", 0.9979, 0.8355, 0.5853], ["N", 0.997, 0.3344, 0.585], ["Ga", 0.1663, 0.6671, 0.5431], ["Ga", 0.3322, 0.9999, 0.543], ["Ga", 0.1663, 0.1668, 0.5432], ["Ga", 0.334, 0.501, 0.5431], ["Ga", 0.4996, 0.8339, 0.5427], ["Ga", 0.5003, 0.3341, 0.5437], ["Ga", 0.6667, 0.6666, 0.5433], ["Ga", 0.8336, 0.9998, 0.5427], ["Ga", 0.6658, 0.1669, 0.5428], ["Ga", 0.8334, 0.5004, 0.5434], ["Ga", 0.9997, 0.8335, 0.5435], ["Ga", 0.9997, 0.3339, 0.5433], ["N", 0.0, 0.5, 0.5294], ["N", 0.1667, 0.8333, 0.5294], ["N", 0.0, 0.0, 0.5294], ["N", 0.1667, 0.3333, 0.5294], ["N", 0.3333, 0.6667, 0.5294], ["N", 0.3333, 0.1667, 0.5294], ["N", 0.5, 0.5, 0.5294], ["N", 0.6667, 0.8333, 0.5294], ["N", 0.5, 0.0, 0.5294], ["N", 0.6667, 0.3333, 0.5294], ["N", 0.8333, 0.6667, 0.5294], ["N", 0.8333, 0.1667, 0.5294], ["Ga", 0.0, 0.5, 0.4876], ["Ga", 0.1667, 0.8333, 0.4876], ["Ga", 0.0, 0.0, 0.4876], ["Ga", 0.1667, 0.3333, 0.4876], ["Ga", 0.3333, 0.6667, 0.4876], ["Ga", 0.3333, 0.1667, 0.4876], ["Ga", 0.5, 0.5, 0.4876], ["Ga", 0.6667, 0.8333, 0.4876], ["Ga", 0.5, 0.0, 0.4876], ["Ga", 0.6667, 0.3333, 0.4876], ["Ga", 0.8333, 0.6667, 0.4876], ["Ga", 0.8333, 0.1667, 0.4876], ["N", 0.1667, 0.6667, 0.474], ["N", 0.3333, 1.0, 0.474], ["N", 0.1667, 0.1667, 0.474], ["N", 0.3333, 0.5, 0.474], ["N", 0.5, 0.8333, 0.474], ["N", 0.5, 0.3333, 0.474], ["N", 0.6667, 0.6667, 0.474], ["N", 0.8333, 1.0, 0.474], ["N", 0.6667, 0.1667, 0.474], ["N", 0.8333, 0.5, 0.474], ["N", 0.0, 0.8333, 0.474], ["N", 1.0, 0.3333, 0.474], ["Ga", 0.1667, 0.6667, 0.4322], ["Ga", 0.3333, 1.0, 0.4322], ["Ga", 0.1667, 0.1667, 0.4322], ["Ga", 0.3333, 0.5, 0.4322], ["Ga", 0.5, 0.8333, 0.4322], ["Ga", 0.5, 0.3333, 0.4322], ["Ga", 0.6667, 0.6667, 0.4322], ["Ga", 0.8333, 1.0, 0.4322], ["Ga", 0.6667, 0.1667, 0.4322], ["Ga", 0.8333, 0.5, 0.4322], ["Ga", 0.0, 0.8333, 0.4322], ["Ga", 1.0, 0.3333, 0.4322], ["N", 0.0, 0.5, 0.4186], ["N", 0.1667, 0.8333, 0.4186], ["N", 0.0, 0.0, 0.4186], ["N", 0.1667, 0.3333, 0.4186], ["N", 0.3333, 0.6667, 0.4186], ["N", 0.3333, 0.1667, 0.4186], ["N", 0.5, 0.5, 0.4186], ["N", 0.6667, 0.8333, 0.4186], ["N", 0.5, 0.0, 0.4186], ["N", 0.6667, 0.3333, 0.4186], ["N", 0.8333, 0.6667, 0.4186], ["N", 0.8333, 0.1667, 0.4186], ["Ga", 0.0, 0.5, 0.3768], ["Ga", 0.1667, 0.8333, 0.3768], ["Ga", 0.0, 0.0, 0.3768], ["Ga", 0.1667, 0.3333, 0.3768], ["Ga", 0.3333, 0.6667, 0.3768], ["Ga", 0.3333, 0.1667, 0.3768], ["Ga", 0.5, 0.5, 0.3768], ["Ga", 0.6667, 0.8333, 0.3768], ["Ga", 0.5, 0.0, 0.3768], ["Ga", 0.6667, 0.3333, 0.3768], ["Ga", 0.8333, 0.6667, 0.3768], ["Ga", 0.8333, 0.1667, 0.3768], ["N", 0.1667, 0.6667, 0.3632], ["N", 0.3333, 1.0, 0.3632], ["N", 0.1667, 0.1667, 0.3632], ["N", 0.3333, 0.5, 0.3632], ["N", 0.5, 0.8333, 0.3632], ["N", 0.5, 0.3333, 0.3632], ["N", 0.6667, 0.6667, 0.3632], ["N", 0.8333, 1.0, 0.3632], ["N", 0.6667, 0.1667, 0.3632], ["N", 0.8333, 0.5, 0.3632], ["N", 0.0, 0.8333, 0.3632], ["N", 1.0, 0.3333, 0.3632], ["H", 0.3333, 1.0, 0.3414], ["H", 0.1667, 0.1667, 0.3414], ["H", 0.3333, 0.5, 0.3414], ["H", 0.5, 0.8333, 0.3414], ["H", 0.6667, 0.6667, 0.3414], ["H", 0.6667, 0.1667, 0.3414], ["H", 0.8333, 0.5, 0.3414], ["H", 0.0, 0.8333, 0.3414], ["H", 1.0, 0.3333, 0.3414], ["Ga", 0.0019, 0.4982, 0.0001], ["Ga", 0.1673, 0.8293, 0.0002], ["Ga", 0.0013, 0.9976, 0.0011], ["Ga", 0.1713, 0.3325, 0.9998], ["Ga", 0.3347, 0.6649, 0.9983], ["Ga", 0.335, 0.1653, 0.0015], ["Ga", 0.5051, 0.4995, 0.0009], ["Ga", 0.6687, 0.8296, 0.0006], ["Ga", 0.5007, 0.9984, 0.9997], ["Ga", 0.671, 0.3308, 0.0007], ["Ga", 0.8343, 0.6624, 0.9991], ["Ga", 0.8336, 0.1622, 0.0012], ["N", 0.1692, 0.6638, 0.0135], ["N", 0.3332, 0.9968, 0.014], ["N", 0.1679, 0.1657, 0.014], ["N", 0.3375, 0.5003, 0.0132], ["N", 0.5011, 0.8307, 0.0128], ["N", 0.504, 0.3324, 0.014], ["N", 0.6705, 0.6642, 0.0143], ["N", 0.834, 0.9961, 0.0142], ["N", 0.6675, 0.1635, 0.0142], ["N", 0.8364, 0.4986, 0.0138], ["N", 0.0003, 0.8291, 0.0133], ["N", 0.0029, 0.3314, 0.0133], ["Ga", 0.1673, 0.6663, 0.0551], ["Ga", 0.3334, 0.9994, 0.0553], ["Ga", 0.1668, 0.1669, 0.0555], ["Ga", 0.3339, 0.5005, 0.055], ["Ga", 0.4998, 0.8328, 0.0548], ["Ga", 0.5008, 0.3335, 0.0555], ["Ga", 0.6675, 0.6664, 0.0555], ["Ga", 0.8332, 0.9994, 0.0556], ["Ga", 0.6664, 0.1661, 0.0555], ["Ga", 0.8339, 0.5003, 0.0553], ["Ga", 0.9998, 0.8322, 0.0551], ["Ga", 0.0006, 0.3334, 0.0551], ["N", 0.0, 0.5, 0.069], ["N", 0.1667, 0.8333, 0.069], ["N", 0.0, 0.0, 0.069], ["N", 0.1667, 0.3333, 0.069], ["N", 0.3333, 0.6667, 0.069], ["N", 0.3333, 0.1667, 0.069], ["N", 0.5, 0.5, 0.069], ["N", 0.6667, 0.8333, 0.069], ["N", 0.5, 0.0, 0.069], ["N", 0.6667, 0.3333, 0.069], ["N", 0.8333, 0.6667, 0.069], ["N", 0.8333, 0.1667, 0.069], ["Ga", 0.0, 0.5, 0.1108], ["Ga", 0.1667, 0.8333, 0.1108], ["Ga", 0.0, 0.0, 0.1108], ["Ga", 0.1667, 0.3333, 0.1108], ["Ga", 0.3333, 0.6667, 0.1108], ["Ga", 0.3333, 0.1667, 0.1108], ["Ga", 0.5, 0.5, 0.1108], ["Ga", 0.6667, 0.8333, 0.1108], ["Ga", 0.5, 0.0, 0.1108], ["Ga", 0.6667, 0.3333, 0.1108], ["Ga", 0.8333, 0.6667, 0.1108], ["Ga", 0.8333, 0.1667, 0.1108], ["N", 0.1667, 0.6667, 0.1244], ["N", 0.3333, 1.0, 0.1244], ["N", 0.1667, 0.1667, 0.1244], ["N", 0.3333, 0.5, 0.1244], ["N", 0.5, 0.8333, 0.1244], ["N", 0.5, 0.3333, 0.1244], ["N", 0.6667, 0.6667, 0.1244], ["N", 0.8333, 1.0, 0.1244], ["N", 0.6667, 0.1667, 0.1244], ["N", 0.8333, 0.5, 0.1244], ["N", 0.0, 0.8333, 0.1244], ["N", 1.0, 0.3333, 0.1244], ["Ga", 0.1667, 0.6667, 0.1662], ["Ga", 0.3333, 1.0, 0.1662], ["Ga", 0.1667, 0.1667, 0.1662], ["Ga", 0.3333, 0.5, 0.1662], ["Ga", 0.5, 0.8333, 0.1662], ["Ga", 0.5, 0.3333, 0.1662], ["Ga", 0.6667, 0.6667, 0.1662], ["Ga", 0.8333, 1.0, 0.1662], ["Ga", 0.6667, 0.1667, 0.1662], ["Ga", 0.8333, 0.5, 0.1662], ["Ga", 0.0, 0.8333, 0.1662], ["Ga", 1.0, 0.3333, 0.1662], ["N", 0.0, 0.5, 0.1798], ["N", 0.1667, 0.8333, 0.1798], ["N", 0.0, 0.0, 0.1798], ["N", 0.1667, 0.3333, 0.1798], ["N", 0.3333, 0.6667, 0.1798], ["N", 0.3333, 0.1667, 0.1798], ["N", 0.5, 0.5, 0.1798], ["N", 0.6667, 0.8333, 0.1798], ["N", 0.5, 0.0, 0.1798], ["N", 0.6667, 0.3333, 0.1798], ["N", 0.8333, 0.6667, 0.1798], ["N", 0.8333, 0.1667, 0.1798], ["Ga", 0.0, 0.5, 0.2216], ["Ga", 0.1667, 0.8333, 0.2216], ["Ga", 0.0, 0.0, 0.2216], ["Ga", 0.1667, 0.3333, 0.2216], ["Ga", 0.3333, 0.6667, 0.2216], ["Ga", 0.3333, 0.1667, 0.2216], ["Ga", 0.5, 0.5, 0.2216], ["Ga", 0.6667, 0.8333, 0.2216], ["Ga", 0.5, 0.0, 0.2216], ["Ga", 0.6667, 0.3333, 0.2216], ["Ga", 0.8333, 0.6667, 0.2216], ["Ga", 0.8333, 0.1667, 0.2216], ["N", 0.1667, 0.6667, 0.2352], ["N", 0.3333, 1.0, 0.2352], ["N", 0.1667, 0.1667, 0.2352], ["N", 0.3333, 0.5, 0.2352], ["N", 0.5, 0.8333, 0.2352], ["N", 0.5, 0.3333, 0.2352], ["N", 0.6667, 0.6667, 0.2352], ["N", 0.8333, 1.0, 0.2352], ["N", 0.6667, 0.1667, 0.2352], ["N", 0.8333, 0.5, 0.2352], ["N", 0.0, 0.8333, 0.2352], ["N", 1.0, 0.3333, 0.2352], ["H", 0.3333, 1.0, 0.257], ["H", 0.1667, 0.1667, 0.257], ["H", 0.3333, 0.5, 0.257], ["H", 0.5, 0.8333, 0.257], ["H", 0.6667, 0.6667, 0.257], ["H", 0.6667, 0.1667, 0.257], ["H", 0.8333, 0.5, 0.257], ["H", 0.0, 0.8333, 0.257], ["H", 1.0, 0.3333, 0.257], ["In", 0.3326, 0.5377, 0.6594], ["O", 0.996, 0.2387, 0.6816], ["O", 0.8412, 0.3337, 0.9178], ["O", 0.3914, 0.993, 0.6918], ["Ti", 0.3095, 0.9914, 0.6572], ["O", 0.0188, 0.4073, 0.796], ["O", 0.798, 0.2065, 0.7447], ["O", 0.4433, 0.5448, 0.7362], ["O", 0.0034, 0.9941, 0.9622], ["O", 0.4947, 0.9605, 0.847], ["Ti", 0.7019, 0.695, 0.9384], ["In", 0.8182, 0.8438, 0.6573], ["O", 0.2385, 0.3418, 0.8606], ["O", 0.6449, 0.4956, 0.7872], ["In", 0.6725, 0.1462, 0.9368], ["O", 0.4979, 0.1496, 0.9117], ["In", 0.0019, 0.3148, 0.9396], ["O", 0.1871, 0.351, 0.6363], ["In", 0.9759, 0.6497, 0.6656], ["O", 0.3057, 0.3709, 0.6875], ["O", 0.4637, 0.0001, 0.6372], ["O", 0.9479, 0.0062, 0.7301], ["O", 0.2227, 0.5664, 0.8446], ["In", 0.5702, 0.7569, 0.7186], ["O", 0.3024, 0.228, 0.7413], ["In", 0.1814, 0.6755, 0.9336], ["O", 0.5018, 0.6948, 0.8109], ["O", 0.024, 0.0845, 0.7869], ["O", 0.7035, 0.747, 0.7503], ["O", 0.7978, 0.1439, 0.635], ["In", 0.2966, 0.7867, 0.7197], ["O", 0.2577, 0.9578, 0.7395], ["In", 0.1625, 0.8479, 0.7766], ["O", 0.0251, 0.0435, 0.8628], ["Ti", 0.3907, 0.0218, 0.8233], ["In", 0.006, 0.4433, 0.7518], ["O", 0.9596, 0.3064, 0.8616], ["O", 0.1154, 0.7647, 0.7], ["O", 0.3392, 0.8612, 0.9058], ["In", 0.9944, 0.9577, 0.8238], ["O", 0.1654, 0.014, 0.9129], ["O", 0.1935, 0.0538, 0.6909], ["O", 0.8386, 0.8102, 0.7987], ["In", 0.3188, 0.9992, 0.9395], ["O", 0.5056, 0.8898, 0.7401], ["O", 0.0009, 0.5095, 0.638], ["In", 0.3693, 0.5014, 0.8311], ["O", 0.5392, 0.6355, 0.9114], ["O", 0.384, 0.6873, 0.6957], ["O", 0.3594, 0.0744, 0.8601], ["In", 0.1355, 0.1849, 0.6638], ["O", 0.9975, 0.0104, 0.6385], ["In", 0.8725, 0.3208, 0.66], ["O", 0.1763, 0.6624, 0.7587], ["O", 0.3446, 0.1717, 0.9625], ["In", 0.1521, 0.6192, 0.8075], ["O", 0.9083, 0.7941, 0.691], ["Ti", 0.6166, 0.0583, 0.7585], ["Ti", 0.1374, 0.4253, 0.8714], ["In", 0.2468, 0.195, 0.7848], ["O", 0.5582, 0.0566, 0.7952], ["O", 0.7316, 0.9793, 0.775], ["O", 0.4978, 0.0073, 0.9607], ["O", 0.1802, 0.3436, 0.9602], ["Ti", 0.3795, 0.1241, 0.719], ["O", 0.1309, 0.3721, 0.7359], ["In", 0.3519, 0.5005, 0.9364], ["O", 0.002, 0.499, 0.9603], ["O", 0.6752, 0.3336, 0.6382], ["O", 0.9868, 0.1471, 0.9122], ["O", 0.1641, 0.8446, 0.6396], ["In", 0.712, 0.3251, 0.7174], ["O", 0.5164, 0.292, 0.699], ["In", 0.8608, 0.2622, 0.8206], ["O", 0.3335, 0.6879, 0.6363], ["Ti", 0.9947, 0.988, 0.9255], ["O", 0.3021, 0.8412, 0.8081], ["O", 0.9969, 0.6234, 0.9122], ["O", 0.4952, 0.5055, 0.6395], ["Ti", 0.8682, 0.9331, 0.7653], ["O", 0.3255, 0.6522, 0.9584], ["In", 0.5124, 0.3244, 0.94], ["O", 0.8378, 0.6797, 0.6384], ["In", 0.8478, 0.6373, 0.7743], ["O", 0.3428, 0.4099, 0.7922], ["O", 0.1745, 0.823, 0.9609], ["In", 0.8525, 0.0887, 0.8774], ["O", 0.7105, 0.1632, 0.6894], ["O", 0.7953, 0.0566, 0.8337], ["O", 0.6745, 0.8002, 0.9621], ["In", 0.5188, 0.3499, 0.6574], ["O", 0.8368, 0.4738, 0.7498], ["Ti", 0.5929, 0.3713, 0.8166], ["O", 0.6533, 0.8408, 0.6361], ["O", 0.6567, 0.0391, 0.8956], ["In", 0.5358, 0.5975, 0.7758], ["In", 0.8575, 0.1143, 0.7112], ["O", 0.1996, 0.0072, 0.8082], ["O", 0.4407, 0.2087, 0.8066], ["In", 0.6258, 0.9936, 0.6596], ["Ti", 0.2894, 0.3806, 0.7259], ["O", 0.0086, 0.6859, 0.8035], ["O", 0.5155, 0.5005, 0.9608], ["O", 0.3319, 0.1608, 0.64], ["O", 0.7251, 0.3373, 0.8268], ["O", 0.6914, 0.4915, 0.9145], ["Ti", 0.8547, 0.5006, 0.9321], ["O", 0.5375, 0.4648, 0.8436], ["O", 0.8164, 0.638, 0.9595], ["O", 0.3801, 0.3353, 0.9068], ["O", 0.5327, 0.1578, 0.742], ["O", 0.1755, 0.4826, 0.9088], ["In", 0.2388, 0.1583, 0.8799], ["In", 0.6052, 0.9096, 0.8154], ["Ti", 0.4718, 0.004, 0.8855], ["O", 0.9877, 0.823, 0.7519], ["O", 0.7145, 0.9101, 0.6907], ["O", 0.6821, 0.3298, 0.9611], ["Ti", 0.0543, 0.8911, 0.7135], ["In", 0.5564, 0.4952, 0.8859], ["O", 0.8333, 0.1564, 0.9622], ["O", 0.8722, 0.4626, 0.6901], ["O", 0.8363, 0.8289, 0.9141]]}, "definitions": "The barrier for holes is the channel's valence edge less the insulator's, and that for electrons is the insulator's conduction edge less the channel's. By our own rule, the glass's valence edge passes over one filled level for every 20 anions, which in oxides usually puts it 0.2 to 0.7 eV under the highest, and with nitrogen can put it further. Its conduction edge passes over up to as many empty levels that are spread over fewer than ten atoms.", "run_times": ["r²SCAN and HSE06 on the channel's crystal (4 atoms): 11 s on 16 vCPUs (Intel Xeon).", "melt, quench and vibrations of the glass with PET-MAD, 6 runs (114 atoms): 1,608 to 2,922 s each on 4 vCPUs (AMD EPYC, Intel Xeon).", "r²SCAN relaxation of the glass in the DFT code, 6 runs (114 atoms): 262 to 987 s each on 16 vCPUs (AMD EPYC, Intel Xeon).", "levels of the glass in the DFT code, once with HSE06 and twice with dielectric-dependent PBE0, 6 runs (114 atoms): 445 to 1,328 s each on 16 vCPUs (AMD EPYC, Intel Xeon).", "melt and quench of the insulator on the channel with PET-MAD, 10 runs (291 atoms): 790 to 1,537 s each on 16 vCPUs (AMD EPYC, Intel Xeon).", "r²SCAN relaxation of the stack in the DFT code, 10 runs (381 atoms): 541 to 957 s each on 16 vCPUs (AMD EPYC, Intel Xeon)."]}